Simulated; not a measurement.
{"formula": "CeSI", "space_group": "Pbca", "property": "Bader charges", "method": {"name": "r²SCAN+rVV10, with Bader's analysis of the density", "program": "our DFT code", "known_error": "In our tests on over 100 crystals, our DFT code's and VASP's mean charges of an element differed by 0.01 e in the median, and by about 0.3 e at most, in perchlorates, where our DFT code's match a calculation with all the electrons."}, "notes": ["A Bader charge is not an oxidation state: in a salt it's usually smaller, and in an alloy it also counts how the atoms share the space.", "Our own script averages the atoms' charges, and gives any maximum of the density on a bond between two like atoms of a non-metal or metalloid to those atoms.", "The values leave out spin–orbit coupling.", "The remaining notes are on the crystal's structure and ground state.", "A real form can lie above another if it is made at high pressure or temperature. DFT can also misrank two forms, as r²SCAN puts rutile above anatase, and hcp Co above bcc.", "r²SCAN leaves the 4f electron of trivalent Ce at the Fermi level, which can make an insulator a metal. A partly filled 4f shell has several states in r²SCAN, and a calculation can end in one that is up to 0.1 eV per atom above the lowest.", "r²SCAN+rVV10 can choose the wrong magnetic order, or give one to a crystal that really has none."], "caution": "The crystal's structure or ground state is in some doubt; see the notes after the results.", "structure": {"cell": {"a": 7.041, "b": 14.353, "c": 7.34}, "sites": [["Ce", "8c", 0.2425, 0.0839, 0.0289], ["S", "8c", -0.0004, 0.5242, 0.7576], ["I", "8c", 0.1835, 0.6989, 0.4072]], "relaxed_in": "r²SCAN+rVV10", "starting_structure": "a measured one from the Crystallography Open Database"}, "values": {"mean_charges_e": {"Ce": 1.89, "S": -1.23, "I": -0.67}, "mean_basin_volumes_Å3": {"Ce": 21.1, "S": 28.6, "I": 43.1}}, "ground_state": {"method": "r²SCAN+rVV10", "program": "our DFT code", "energy_above_hull_meV_per_atom": 6, "magnetic_order": "ferromagnetic", "kind_of_order_is_decided_in_this_method": false}, "notes_on_the_results": {"notes": ["The remaining notes are on the crystal's structure and ground state.", "The crystal lies 6 meV per atom above another structure of this formula, one built by analogy with a form of SmSI, in space group R-3m.", "The magnetic order is undecided, since the lowest states are too close to rank with confidence.", "Beside the open 4f shell of trivalent Ce, the gap in r²SCAN+rVV10 usually opens at the 4f levels, and one of this size was typically a third of HSE06's in our tests."]}, "run_times": {"this_property": ["Our DFT code, r²SCAN+rVV10 single point with Bader charges (24 atoms, 60 k-points, spin-polarised): 26 min on 16 vCPUs (AMD EPYC)."]}}